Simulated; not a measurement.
{"material": "amorphous SiO₂/largely crystalline HfO₂ with an oxide layer of 75% Ac and 25% Y", "family": "dipole layers between amorphous silica and largely crystalline hafnia", "design": {"dopant": "Y", "codopant": "Ac", "share": 75}, "added_cations_1e14_per_cm2": {"Ac": 5.44, "Y": 1.81}, "method": "Learned potentials made this structure. NEP89 quenched the two films, and PET-MAD relaxed them, and then, with every mass set to 25 u, melted the middle of the stack at 5000 K, held it at 3200 K for 4.5 ps, cooled it to 1400 K in 9 ps and then to 100 K, and relaxed it. r²SCAN at 500 eV (PAW, Γ point, dipole correction) then relaxed it for up to 12 steps, towards 0.12 eV/Å. Atoms tagged 0 stayed where the potentials put them, and those tagged 2 moved as one body. The undoped stacks' and crystalline oxides' values were calculated beforehand in the DFT code, with the same PAW files. A threshold shift is the vacuum step of a blank, which is the same stack with a layer of HfO₂, less this stack's.", "check_against_measurements": "This method missed its check: for six elements, differences between mean shifts were 0.32 V off, where 0.25 was allowed and predicting no change gives 0.44. That supports a large change's direction, and not its size. The other quantities are unchecked. No measured shift was compared for Ac. Measured with Y alone, in other stacks: −0.14 V for 0.1 nm of its oxide, and −0.22 V for 0.7 nm (Zheng et al., IEEE Transactions on Electron Devices, 2022).", "limits": "There is no silicon channel, gate metal or fixed charge, and the layer was put at the interface by hand. The potentials have no explicit long-range electrostatics. PET-MAD's energies favour large dipoles more than r²SCAN's do, so it probably exaggerates differences between layers. The slab's free faces can set its gap. The melt's height is fixed by an assumed volume for each oxide, which the added thickness mostly repeats.", "note": "This is one small glass. Its step scatters from glass to glass by 0.6 to 1.2 V, depending on the layer, so only the mean of many is a prediction. A state's shares are as the DFT code divides it among the atoms, and another division would give other shares.", "zero_of_the_shifts": "The blank only adds HfO₂ to HfO₂, which should shift nothing, yet its vacuum step lies 0.26 ± 0.05 V from that of the stack with no layer, for an unknown cause. So the zero of these shifts is unsure by about that much, and those from the blank were mostly more negative than the measured ones.", "threshold_shift_of_all_cells_V": {"mean": -0.555, "standard_error": 0.07, "cells": 128, "mean_from_the_stack_with_no_layer": -0.291}, "r2SCAN": {"vacuum_step_hafnia_less_silica_eV": 0.272, "slab_gap_eV": 3.465, "highest_filled_state_shares": {"O": 0.95, "Si": 0.0, "Hf": 0.05, "Ac": 0.0, "Y": 0.0}, "lowest_empty_state_shares": {"O": 0.65, "Si": 0.24, "Hf": 0.02, "Ac": 0.08, "Y": 0.01}, "threshold_shift_V": -1.27, "largest_force_left_eV_per_angstrom": 0.078, "dopants": {"Ac": {"effective_coordination_number": 5.83, "oxygen_bond_angstrom": 2.556, "share_of_its_oxygens_on_Si": 0.33, "share_of_its_oxygens_on_Hf": 0.67}, "Y": {"effective_coordination_number": 4.88, "oxygen_bond_angstrom": 2.231, "share_of_its_oxygens_on_Si": 0.44, "share_of_its_oxygens_on_Hf": 0.44}}, "Si_O_Si_bridges": 41, "oxygens_on_one_Si": 13, "O_O_bonds": 0}, "structure_from_the_learned_potentials": {"cell_angstrom": [10.5, 10.5, 30.0], "elements": "O O Si Si Si Si O Si O O O Si O O O O O O O O Si Si Si Si O O O O O O O Si O O O O O O Si O Si O O O Si Si Si Si O O Si Si Si O O O Si O O O O O O Si Si Si O O O O O O Hf O O O Hf O Hf O O Hf Hf O Hf O O O O Hf O Hf Hf O O O O O O O O O O O O O O O O Hf O O Hf Hf O Hf O O O O Hf Hf Hf O Hf Hf Hf Hf O O O O O O Hf O O O O Hf Hf O O Hf O Ac Ac Ac Y O O O O O O O O Ac O Ac Y O O Ac", "tags": "01000011111001110101001001000010001001101101101111101111101100010011000011211122222122212221112211222121211111121222211212121221121122211211212111111111111111111111", "positions_angstrom": [[1.488, 1.186, 7.136], [3.747, 1.61, 9.921], [5.208, 3.607, 6.48], [2.001, 6.512, 8.701], [0.108, 1.765, 7.831], [2.524, 10.424, 6.91], [9.824, 3.284, 11.482], [7.296, 2.017, 13.804], [1.913, 2.831, 11.327], [4.475, 3.201, 12.011], [7.498, 3.396, 12.875], [10.142, 4.735, 8.131], [2.964, 9.984, 8.429], [10.25, 8.557, 9.972], [4.488, 9.726, 10.608], [7.895, 0.819, 12.903], [0.076, 7.246, 5.337], [9.413, 9.505, 13.935], [6.92, 10.474, 6.349], [6.888, 8.887, 13.599], [5.449, 0.636, 6.683], [6.545, 5.991, 6.622], [5.206, 4.606, 11.618], [3.738, 6.014, 6.345], [5.057, 3.62, 8.097], [6.717, 4.561, 10.478], [7.717, 6.801, 5.866], [5.443, 2.107, 6.003], [2.614, 6.814, 5.513], [1.752, 9.341, 5.979], [2.068, 7.164, 10.151], [5.653, 4.68, 9.16], [9.348, 0.839, 7.321], [1.266, 7.563, 7.705], [8.036, 7.12, 9.919], [9.539, 5.99, 7.31], [3.376, 6.123, 7.93], [5.787, 1.68, 14.199], [8.185, 5.581, 10.334], [9.103, 8.836, 6.452], [7.295, 0.966, 17.45], [0.237, 1.788, 9.46], [10.342, 3.314, 7.35], [0.274, 0.97, 12.097], [8.989, 4.099, 12.598], [9.23, 7.217, 6.266], [3.361, 2.125, 11.392], [8.141, 9.699, 12.933], [4.469, 5.062, 10.227], [9.027, 4.646, 9.339], [0.415, 2.139, 11.049], [4.172, 0.146, 9.308], [3.423, 9.756, 11.883], [8.585, 5.535, 11.899], [0.684, 7.479, 12.34], [1.971, 9.481, 11.231], [1.031, 8.18, 10.952], [7.96, 9.428, 8.546], [3.407, 0.848, 12.412], [8.188, 9.322, 11.332], [6.523, 4.466, 6.054], [3.907, 4.44, 5.917], [3.986, 0.092, 6.163], [8.614, 8.681, 9.913], [1.427, 7.761, 6.088], [8.323, 10.082, 7.119], [9.802, 4.259, 13.951], [3.78, 8.822, 13.132], [5.176, 6.732, 6.155], [1.083, 5.178, 8.741], [6.45, 5.825, 8.273], [5.37, 0.556, 8.302], [7.551, 1.362, 20.535], [7.08, 6.535, 18.678], [7.576, 4.151, 22.841], [0.212, 3.545, 16.604], [0.448, 9.898, 20.065], [0.828, 1.314, 18.825], [7.577, 7.932, 24.22], [0.582, 6.685, 22.638], [4.077, 4.156, 22.85], [5.827, 5.267, 23.124], [4.075, 7.934, 24.226], [4.877, 8.112, 20.042], [5.827, 0.023, 23.133], [0.577, 4.155, 22.85], [9.326, 1.386, 24.613], [5.976, 1.992, 17.257], [2.326, 1.39, 24.62], [4.076, 2.686, 24.244], [5.827, 1.388, 24.61], [0.659, 6.216, 20.389], [10.043, 2.958, 18.565], [2.263, 10.065, 20.92], [2.327, 9.083, 24.657], [2.327, 3.835, 24.663], [9.173, 0.033, 20.889], [9.18, 5.553, 20.871], [9.323, 3.831, 24.662], [0.58, 9.409, 22.84], [4.069, 1.437, 22.657], [5.922, 0.017, 21.047], [2.325, 6.64, 24.604], [7.289, 10.294, 16.329], [7.575, 1.433, 22.655], [3.428, 9.692, 18.173], [8.465, 4.345, 18.133], [0.938, 6.774, 16.593], [8.721, 1.709, 17.644], [5.582, 6.209, 17.332], [8.26, 2.326, 15.058], [4.065, 6.685, 22.64], [2.363, 7.938, 17.595], [0.579, 7.933, 24.225], [5.829, 9.079, 24.652], [2.327, 0.029, 23.138], [7.577, 9.406, 22.834], [0.717, 4.76, 18.898], [2.295, 7.222, 19.519], [4.075, 9.41, 22.84], [1.94, 0.467, 17.278], [0.576, 2.686, 24.245], [4.104, 10.08, 20.12], [9.328, 6.636, 24.592], [4.777, 2.924, 18.623], [9.327, 5.266, 23.124], [2.326, 5.273, 23.129], [4.098, 6.289, 20.465], [7.132, 0.187, 18.893], [5.83, 3.832, 24.663], [8.473, 6.606, 15.388], [6.369, 2.954, 19.963], [5.825, 6.638, 24.591], [0.578, 1.438, 22.658], [7.577, 2.684, 24.241], [2.386, 5.324, 21.071], [10.165, 8.041, 20.172], [9.325, 9.076, 24.65], [4.787, 5.009, 18.936], [1.753, 4.858, 16.958], [9.328, 0.023, 23.133], [0.413, 0.225, 16.062], [7.575, 6.679, 22.636], [7.607, 4.664, 19.911], [8.9, 2.895, 20.263], [4.901, 9.927, 15.202], [0.089, 1.648, 14.326], [2.04, 7.122, 14.17], [8.616, 4.449, 15.946], [5.999, 5.616, 21.036], [5.639, 7.669, 15.935], [3.515, 6.347, 17.131], [5.398, 5.517, 12.871], [3.269, 3.518, 17.342], [2.356, 4.821, 15.005], [3.876, 1.447, 19.42], [6.169, 4.908, 15.958], [7.463, 8.088, 20.502], [3.122, 1.221, 15.818], [4.248, 3.295, 15.087], [6.695, 6.813, 14.238], [0.805, 9.284, 18.145], [2.613, 8.878, 15.799], [9.28, 8.819, 16.221]]}, "structure_after_r2SCAN": {"cell_angstrom": [10.5, 10.5, 30.0], "elements": "O O Si Si Si Si O Si O O O Si O O O O O O O O Si Si Si Si O O O O O O O Si O O O O O O Si O Si O O O Si Si Si Si O O Si Si Si O O O Si O O O O O O Si Si Si O O O O O O Hf O O O Hf O Hf O O Hf Hf O Hf O O O O Hf O Hf Hf O O O O O O O O O O O O O O O O Hf O O Hf Hf O Hf O O O O Hf Hf Hf O Hf Hf Hf Hf O O O O O O Hf O O O O Hf Hf O O Hf O Ac Ac Ac Y O O O O O O O O Ac O Ac Y O O Ac", "tags": "01000011111001110101001001000010001001101101101111101111101100010011000011211122222122212221112211222121211111121222211212121221121122211211212111111111111111111111", "positions_angstrom": [[1.488, 1.186, 7.136], [3.72, 1.609, 9.88], [5.208, 3.607, 6.48], [2.001, 6.512, 8.701], [0.108, 1.765, 7.831], [2.524, 10.424, 6.91], [9.778, 3.225, 11.415], [7.261, 1.942, 13.746], [1.884, 2.82, 11.297], [4.453, 3.162, 11.951], [7.447, 3.319, 12.795], [10.142, 4.735, 8.131], [2.964, 9.984, 8.429], [10.264, 8.532, 9.919], [4.486, 9.717, 10.592], [7.971, 0.768, 12.894], [0.076, 7.246, 5.337], [9.433, 9.393, 13.863], [6.92, 10.474, 6.349], [6.879, 8.82, 13.511], [5.449, 0.636, 6.683], [6.545, 5.991, 6.622], [5.178, 4.57, 11.606], [3.738, 6.014, 6.345], [5.057, 3.62, 8.097], [6.717, 4.538, 10.45], [7.717, 6.801, 5.866], [5.443, 2.107, 6.003], [2.614, 6.814, 5.513], [1.752, 9.341, 5.979], [2.105, 7.172, 10.132], [5.653, 4.68, 9.16], [9.348, 0.839, 7.321], [1.266, 7.563, 7.705], [8.058, 7.094, 9.899], [9.539, 5.99, 7.31], [3.376, 6.123, 7.93], [5.749, 1.55, 14.055], [8.191, 5.559, 10.331], [9.103, 8.836, 6.452], [7.273, 0.792, 17.344], [0.241, 1.771, 9.432], [10.342, 3.314, 7.35], [0.271, 0.898, 12.017], [8.946, 4.013, 12.553], [9.23, 7.217, 6.266], [3.322, 2.095, 11.36], [8.155, 9.635, 12.906], [4.465, 5.06, 10.213], [9.022, 4.633, 9.318], [0.394, 2.099, 11.025], [4.172, 0.146, 9.308], [3.406, 9.722, 11.865], [8.562, 5.48, 11.892], [0.654, 7.398, 12.269], [1.959, 9.46, 11.201], [1.025, 8.159, 10.932], [7.96, 9.428, 8.546], [3.381, 0.817, 12.364], [8.196, 9.308, 11.29], [6.523, 4.466, 6.054], [3.907, 4.44, 5.917], [3.986, 0.092, 6.163], [8.632, 8.66, 9.897], [1.427, 7.761, 6.088], [8.323, 10.082, 7.119], [9.762, 4.13, 13.898], [3.753, 8.765, 13.092], [5.176, 6.732, 6.155], [1.083, 5.178, 8.741], [6.45, 5.825, 8.273], [5.37, 0.556, 8.302], [7.593, 1.156, 20.38], [7.126, 6.327, 18.568], [7.624, 3.936, 22.708], [0.204, 3.347, 16.516], [0.501, 9.741, 19.943], [0.847, 1.077, 18.718], [7.625, 7.717, 24.087], [0.63, 6.47, 22.506], [4.125, 3.942, 22.718], [5.876, 5.052, 22.992], [4.123, 7.72, 24.093], [4.918, 7.91, 19.89], [5.875, -0.192, 23.0], [0.625, 3.941, 22.718], [9.375, 1.171, 24.48], [5.927, 1.783, 17.14], [2.374, 1.176, 24.487], [4.125, 2.472, 24.111], [5.875, 1.173, 24.478], [0.688, 6.028, 20.281], [10.085, 2.749, 18.481], [2.32, 9.867, 20.791], [2.375, 8.868, 24.524], [2.375, 3.62, 24.531], [9.202, -0.173, 20.745], [9.235, 5.349, 20.769], [9.371, 3.616, 24.529], [0.628, 9.195, 22.708], [4.117, 1.222, 22.524], [5.98, -0.193, 20.931], [2.373, 6.425, 24.471], [7.308, 10.171, 16.182], [7.623, 1.218, 22.522], [3.492, 9.511, 18.062], [8.533, 4.169, 18.061], [0.95, 6.603, 16.51], [8.676, 1.54, 17.648], [5.592, 6.083, 17.253], [8.155, 2.287, 15.038], [4.113, 6.471, 22.507], [2.376, 7.758, 17.534], [0.627, 7.718, 24.092], [5.877, 8.864, 24.519], [2.375, -0.186, 23.005], [7.625, 9.191, 22.701], [0.745, 4.569, 18.794], [2.33, 7.047, 19.436], [4.123, 9.195, 22.708], [1.942, 0.225, 17.08], [0.625, 2.471, 24.112], [4.159, 9.897, 19.983], [9.376, 6.421, 24.46], [4.781, 2.756, 18.525], [9.375, 5.052, 22.992], [2.374, 5.058, 22.996], [4.139, 6.105, 20.353], [7.087, -0.043, 18.758], [5.878, 3.618, 24.53], [8.467, 6.47, 15.271], [6.418, 2.759, 19.808], [5.873, 6.424, 24.458], [0.627, 1.223, 22.525], [7.625, 2.469, 24.108], [2.425, 5.126, 20.947], [10.2, 7.854, 20.069], [9.374, 8.861, 24.517], [4.782, 4.854, 18.82], [1.739, 4.67, 16.857], [9.376, -0.192, 23.001], [0.32, 0.097, 16.013], [7.623, 6.464, 22.504], [7.657, 4.463, 19.818], [8.953, 2.702, 20.19], [4.913, 9.864, 15.179], [0.016, 1.553, 14.294], [2.032, 7.013, 14.141], [8.601, 4.347, 15.898], [6.033, 5.396, 20.918], [5.659, 7.571, 15.886], [3.525, 6.205, 16.972], [5.34, 5.481, 12.856], [3.275, 3.373, 17.25], [2.317, 4.661, 14.9], [3.929, 1.282, 19.354], [6.184, 4.799, 15.885], [7.529, 7.919, 20.381], [3.04, 1.124, 15.671], [4.27, 3.217, 15.006], [6.696, 6.753, 14.186], [0.802, 9.064, 18.048], [2.509, 8.846, 15.792], [9.329, 8.639, 16.164]]}, "run_times": ["melt and quench of 2 cells with the learned potential PET-MAD, 64 runs (164 atoms): 2,298 to 8,428 s each on 4 vCPUs (AMD EPYC, Intel Xeon).", "r²SCAN relaxation, 128 runs (164 atoms): 363 to 3,059 s each on 16 vCPUs (AMD EPYC, Intel Xeon).", "HSE06 single point, 4 runs (164 atoms): 1,008 to 1,417 s each on 16 vCPUs (AMD EPYC, Intel Xeon)."]}